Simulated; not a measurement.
{"formula": "CoTi4Se8", "space_group": "C2/m", "property": "orbital make-up of the electronic states", "method": {"name": "r²SCAN, with Löwdin's projections of the states", "program": "our DFT code", "known_error": "In our tests on 61 crystals, our DFT code and VASP agreed within 0.05 eV on a centre and 1 point on a share nine times in ten, but another choice of orbitals often changes a share by 10 to 60% of itself, and typically moves a centre by 0.1 eV, or by 0.3 for an early metal's d and 0.7 for a metal's p."}, "notes": ["Our DFT code projects the states on free atoms' orbitals, made orthogonal by Löwdin's method, and our own script averages over energy, so counts and shares are approximate.", "A shell's centre is the mean energy of the middle 80% of its filled states, over all its element's atoms, and its marks are the means around their 10% and 90% points. Its count includes its share of the bonds, so a formally empty shell has one too.", "Energies are from the Fermi level, and states are counted down to −12 eV, or −17 for Ti 3d and Se 4p. A shell may have gaps between its marks, so its centre is a mean and needn't be a level. Weight in a distant band can pull a mark far out, and the centre too.", "Densities of states are of both spins, and are converged to about 5%, except beside narrow peaks and in dips. Those at the Fermi level are averaged over about 0.1 eV, so beside a steep edge they take in its tail.", "The rest of the states lies in shells that aren't named, such as most elements' outer s, or in no orbital, as between the atoms. Most metals' empty p shells aren't projected on, so their neighbours' counts and shares take in part of that weight.", "These states are calculated without spin–orbit coupling, which would split Se 4p.", "The remaining notes are on the crystal's structure and ground state.", "Without a U, r²SCAN can turn an insulating sulfide or selenide with moments into a metal, as r²SCAN did GaV₄S₈ in our tests, though most such metals had no gap in HSE06 either.", "r²SCAN can give a metal moments that are too large, or that the real one lacks, and can choose the wrong order."], "caution": "The crystal's structure or ground state is in some doubt; see the notes after the results.", "values": {"filled_shells": {"Co 3d": {"electrons_per_atom": 7.7, "centre_eV": -2.11, "lower_mark_eV": -4.5, "upper_mark_eV": -0.8}, "Ti 3d": {"electrons_per_atom": 2.7, "centre_eV": -3.06, "lower_mark_eV": null, "upper_mark_eV": -0.7}, "Se 4p": {"electrons_per_atom": 4.5, "centre_eV": -3.54, "lower_mark_eV": -5.4, "upper_mark_eV": -1.6}}, "states_at_the_fermi_level_per_eV_per_atom": 0.35, "mean_states_per_eV_per_atom_in_ranges_from_the_fermi_level": {"−1.5 to 0 eV": 0.4, "−0.3 to 0 eV": 0.23, "0 to 0.3 eV": 0.6, "0 to 1.5 eV": 1.05}, "shares_at_the_fermi_level_percent": {"Ti 3d": 76, "Se 4p": 14, "Co 3d": 5, "the rest": 4}, "states_at_the_fermi_level_per_eV_per_atom_of_its_element": {"Co 3d": 0.24, "Ti 3d": 0.87, "Se 4p": 0.079}}, "structure": {"cell": {"a": 11.996, "b": 7.161, "c": 8.594, "beta": 133.91}, "sites": [["Co", "2a", 0, 0, 0], ["Ti", "4h", 0, 0.2609, 0.5], ["Ti", "4i", 0.2521, 0, 0.0069], ["Se", "4i", 0.0396, 0, 0.3326], ["Se", "4i", 0.456, 0, 0.6683], ["Se", "8j", 0.2062, 0.2506, 0.1684]], "relaxed_in": "r²SCAN", "starting_structure": "a calculated one, made by putting other elements into a structure from the Materials Project or the Crystallography Open Database and relaxing it with the learned potential PET-OMat"}, "ground_state": {"method": "r²SCAN", "program": "our DFT code", "energy_above_hull_meV_per_atom": 0, "magnetic_order": "ferromagnetic", "kind_of_order_is_decided_in_this_method": false}, "notes_on_the_results": {"notes": ["Part of Ti 3d lies far down, among the s bands, which pull its lower mark down to −7.3 eV, so that isn't given as a value.", "Within 1.5 eV of the Fermi level the density of states, per eV and atom and averaged over about 0.1 eV, is highest (1.68) at +1.25 eV. Within 1.5 eV of the Fermi level it is lowest (0.12) at −0.35 eV.", "The remaining notes are on the crystal's structure and ground state.", "The magnetic order is undecided, since the lowest states are too close to rank with confidence."]}, "run_times": {"this_property": ["Our DFT code, r²SCAN single point with density of states (13 atoms, 7×7×7 k-mesh, 12×12×12 k-mesh for the density of states, spin-polarised): 3.4 min on 16 vCPUs (AMD EPYC)."]}}